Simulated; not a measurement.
{"formula": "MnPO4·H2O", "space_group": "C2/c", "property": "magnetic ordering temperature, exchange couplings and magnons", "method": {"name": "r²SCAN+U (U = 1.7 eV on Mn) fit to collinear orders' energies, with a classical Monte Carlo", "program": "The DFT code and UppASD 6.0.2", "known_error": "On oxides and fluorides with a U it was mostly too low, and came within a quarter of the measured ordering temperature for 7 of 9 in our first test but only 1 of 11 in a second, where it gave 0.1 to 2 times the measured one, and it was far too high for a ferromagnetic iodide."}, "notes": ["These values belong to the calculated collinear order, which may well not be the real one, and another order would have others.", "The couplings are from the energies of collinear orders, with the relaxed crystal held. 16 runs were made, in cells of up to 36 atoms. The k-meshes have 24 to 48 points.", "The model leaves out anisotropy, which can hold a collinear order against a small gain.", "The Curie–Weiss temperature is much rougher than an ordering temperature, and can have the wrong sign where couplings compete.", "A coupling's neighbours are the number of such pairs that an atom of its first site has, on average.", "With the same couplings, quantum spins S would have mean-field and Curie–Weiss temperatures (S + 1)/S times as large as these classical ones.", "With a U the couplings and magnons may still be too strong. Classical spins order too low, which can hide that in the temperature.", "The remaining notes are on the crystal's structure and ground state.", "In our tests on oxides, the gap in r²SCAN with a U missed measured ones by 0.5 eV on average, and was about as often too wide as too narrow.", "r²SCAN+U can choose the wrong magnetic order, or give one to a crystal that really has none."], "caution": "Some of these results are doubtful; see the notes after them.", "structure": {"cell": {"a": 6.864, "b": 7.574, "c": 7.396, "beta": 112.02}, "sites": [["Mn", "4c", 0.25, 0.25, 0], ["H", "8f", 0.088, 0.0238, 0.7033], ["P", "4e", 0, 0.4226, 0.25], ["O", "4e", 0, 0.8999, 0.25], ["O", "8f", 0.0368, 0.306, 0.0969], ["O", "8f", 0.1971, 0.461, 0.8452]], "relaxed_in": "r²SCAN+U (U = 1.7 eV on Mn)", "starting_structure": "a measured one from the Crystallography Open Database"}, "values": {"neel_temperature_K": null, "mean_field_temperature_K": null, "curie_weiss_temperature_K": -12, "model_keeps_the_order": false, "magnon_bandwidth_meV": null, "mean_spins_with_what_they_induce_μB": {"Mn": 4.0}, "chief_couplings": [{"pair": "Mn–Mn", "distance_Å": 3.99, "neighbours": 2, "spins": "opposed", "J_meV": -4.26}, {"pair": "Mn–Mn", "distance_Å": 5.11, "neighbours": 2, "spins": "opposed", "J_meV": -0.12}, {"pair": "Mn–Mn", "distance_Å": 5.29, "neighbours": 4, "spins": "parallel", "J_meV": 0.97}, {"pair": "Mn–Mn", "distance_Å": 5.91, "neighbours": 2, "spins": "opposed", "J_meV": 0.83}]}, "ground_state": {"method": "r²SCAN+U", "program": "dft", "energy_above_hull_meV_per_atom": 0, "magnetic_order": "antiferromagnetic"}, "notes_on_the_results": {"notes": ["They are fitted to E = −Σ J e·e over pairs of unit vectors, so a positive J favours parallel spins. There are 7 couplings, out to 7.4 Å, which take in those of longer bonds. Of the couplings, 3 are too small to tell from none, and taken as none. The fit misses the energies by 0.02 meV per spin, where those energies span 11 meV per spin.", "All of one atom's couplings add up to: Mn +11.0 meV. In such a sum each counts as positive where it favours this order. In the model, parallel spins lie 7.1 meV per spin above this order, with the structure held.", "Cooled in UppASD, the model ends in a spiral or canted state, 0.29 meV per spin below this order. That gain is 5.1% of the cooled state's energy. In that state the Mn–Mn pairs at 5.29 Å that are parallel in this order have a mean cosine of +0.62, and the Mn–Mn pairs at 5.91 Å that are opposed in this order have a mean cosine of +0.37.", "In a classical Monte Carlo (UppASD) the cooled state orders at 22 K, against 45 K in mean field. Since that state isn't the collinear order that was calculated, neither of its temperatures is given as a value."]}, "run_times": {"this_property": ["r²SCAN+U single point, 15 runs (spin-polarised): from 10 s (36 atoms, 24 k-points) to 20 s (36 atoms, 36 k-points) on 16 vCPUs (AMD EPYC), summing to 3.4 min.", "r²SCAN+U single point (18 atoms, 48 k-points, spin-polarised): 14 s on 4 vCPUs (AMD EPYC).", "UppASD, classical Heisenberg Monte Carlo temperature scan with the model's ground state (4 spins and 20 couplings per cell, supercells of some thousands of spins): 40 s on 16 vCPUs (Intel Xeon).", "Together these used 67 vCPU-minutes."]}}